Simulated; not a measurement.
{"formula": "EuSb2F12", "space_group": "C2", "property": "one free layer's structure and bands, and the energy to peel it off the crystal", "method": {"name": "r²SCAN+rVV10, with HSE06 for the gap that is marked so", "program": "our DFT code", "known_error": "Layers with moments or a Hubbard U are all but untested against measurement, and in our tests of r²SCAN+rVV10 on others its exfoliation energies lay within the wide scatter of measurements for three crystals and 35% under the one measurement for a fourth, the gaps of 11 monolayers were on average a fifth narrower than tunnelling spectra give on a substrate (which itself narrows them), and the ionisation energies of three dichalcogenides were within 0.15 eV of the usual values on a substrate, so that with the narrow gaps their affinities came out 0.4 to 0.6 eV too large, while wide-gap BN's ionisation energy was 1.5 eV too small. Those tests were all without HSE06."}, "notes": ["The layer's other figures leave out spin–orbit coupling.", "The free layer keeps the order of spins that it has within the crystal, and no other was tried.", "Without a Hubbard U, r²SCAN can turn an insulating oxide or halide with moments into a metal, so the real layer may have a much wider gap.", "The shortest contact between the crystal's layers is F–F.", "The layer was relaxed with about 14 Å of vacuum between its images, keeping its symmetry, and wasn't tested for distortions or unstable vibrations. Its cell is converged to about 0.3% by its stress, with any steps made between relaxations in fixed cells.", "The space group and the ground state are the bulk crystal's, as are the sizes of the errors in the later notes, though their warnings about the method hold for the layer too.", "The remaining notes are on the crystal's structure and ground state.", "r²SCAN can make the volume of a compound of divalent Eu 5% too small.", "Going by its formulas, the lowest mixture of competing phases holds more trivalent Eu than the crystal does. r²SCAN binds that ion too weakly, and so puts the crystal too low against that mixture, by up to about 40 meV per atom."], "caution": "Some of these results are doubtful; see the notes after them.", "values": {"exfoliation_energy_meV_per_Å2": 13.6, "exfoliation_energy_meV_per_atom": 21, "layer_band_gap_eV": 0.07, "layer_gap_is_direct": null, "layer_least_direct_gap_within_one_spin_eV": 0.09, "layer_least_direct_gap_at": "Γ", "layer_band_gap_hse06_eV": 1.66, "layer_band_gap_with_spin_orbit_eV": 0.0, "layer_ionisation_energy_eV": 5.38, "layer_electron_affinity_eV": 5.31, "layer_magnetic_order": "ferromagnetic", "layer_net_moment_μB_per_formula_unit": 7.0, "layer_thickness_between_outermost_nuclei_Å": 7.21, "layer_strain_when_freed_percent": {"least": -0.2, "greatest": 0.7}, "layer_spacing_in_the_crystal_Å": 9.52, "shortest_contact_between_layers_Å": 2.78}, "structure": {"free_layer": {"layer_group_in_its_standard_setting": "p312", "cell": {"a": 5.206, "b": 5.206, "gamma": 120.0}, "columns": ["element", "x", "y", "height_Å", "moment_within_its_sphere_μB"], "atoms": [["Eu", 0.6667, 0.3333, 0.0, 6.69], ["Sb", 0.3333, 0.6667, -2.687, 0.01], ["Sb", 0.3333, 0.6667, 2.687, 0.01], ["F", 0.0134, 0.3668, -3.604, 0.0], ["F", 0.3534, 0.9866, -3.604, 0.0], ["F", 0.6332, 0.6466, -3.604, 0.0], ["F", 0.0594, 0.6896, -1.412, 0.0], ["F", 0.3104, 0.3698, -1.412, 0.0], ["F", 0.6302, 0.9406, -1.412, 0.0], ["F", 0.0594, 0.3698, 1.412, 0.0], ["F", 0.3104, 0.9406, 1.412, 0.0], ["F", 0.6302, 0.6896, 1.412, 0.0], ["F", 0.0134, 0.6466, 3.604, 0.0], ["F", 0.3534, 0.3668, 3.604, 0.0], ["F", 0.6332, 0.9866, 3.604, 0.0]], "relaxed_in": "r²SCAN+rVV10"}, "bulk_crystal": {"cell": {"a": 5.224, "b": 8.94, "c": 9.694, "beta": 100.84}, "sites": [["Eu", "2a", 0, 0, 0], ["Sb", "4c", 0.0976, 0.6649, 0.2823], ["F", "4c", 0.0753, 0.5161, 0.8525], ["F", "4c", 0.1094, 0.8031, 0.8515], ["F", "4c", 0.1657, 0.1781, 0.8524], ["F", "4c", 0.183, 0.6545, 0.6241], ["F", "4c", 0.2, 0.0117, 0.6247], ["F", "4c", 0.2295, 0.3262, 0.6215]], "relaxed_in": "r²SCAN+rVV10", "starting_structure": "a guess, made by putting other elements into another crystal's structure, and relaxing or resizing it with learned potentials"}}, "ground_state": {"method": "r²SCAN+rVV10", "program": "our DFT code", "energy_above_hull_meV_per_atom": 51, "magnetic_order": "ferromagnetic", "kind_of_order_is_decided_in_this_method": false}, "notes_on_the_results": {"notes": ["The layer's gap comes out indirect, with its valence top at K and its conduction bottom at Γ, but by under 0.1 eV, too little for the method to settle.", "In HSE06, by our DFT code, at the same positions and without spin–orbit coupling, the layer's gap is 1.66 eV. With divalent europium this gap depends on the code: VASP's is usually about 0.3 eV narrower than our DFT code's. The crystal's gap in HSE06 is 1.37 eV.", "In our DFT code's r²SCAN+rVV10, the layer's gap is none, or under 0.05 eV, with spin–orbit coupling and 0.07 eV without. The run with the coupling was started with the spins along the layer's normal. The coupling may have inverted the bands, which wasn't tested.", "The remaining notes are on the crystal's structure and ground state.", "The crystal's relaxation moved far from the starting structure.", "The crystal's relaxation began in space group P1 with 15 atoms in the primitive cell, and ended within 0.03 Å of the higher symmetry of space group C2.", "The magnetic order is undecided, since the lowest states are too close to rank with confidence.", "r²SCAN puts europium's filled 4f states too high, which often closes a gap, and then makes its magnetic order unreliable. In that functional the crystal's electrons nearly fill whole bands, so the real one may well be a semiconductor.", "Spin–orbit coupling takes the ground state's density of states at the Fermi level from 0.18 to 0.00 per eV per atom.", "r²SCAN+rVV10 can choose the wrong magnetic order in a metal."]}, "run_times": {"this_property": ["Our DFT code, r²SCAN+rVV10 single point, 11 runs (15 atoms, spin-polarised): from 14 s (121 k-points, cell with vacuum) to 2.6 min (847 k-points) on 16 vCPUs, summing to 19 min.", "Our DFT code, r²SCAN+rVV10 relaxation in a fixed cell, 4 runs (15 atoms, 121 k-points, spin-polarised, cell with vacuum): from 42 s (5 steps) to 50 s (6 steps) on 16 vCPUs (AMD EPYC), summing to 3.0 min.", "Our DFT code, r²SCAN+rVV10 single point with band energies, 5 runs (15 atoms, spin-polarised): from 17 s (75 k-points, bands at 12 k-points) to 49 s (121 k-points, bands at 73 k-points, cell with vacuum) on 16 vCPUs (AMD EPYC), summing to 2.3 min.", "Our DFT code, HSE06 single point with band energies, 2 runs (15 atoms, spin-polarised): 44 s (16 k-points, bands at 1 k-point, cell with vacuum) and 1.8 min (80 k-points, bands at 2 k-points) on 16 vCPUs (AMD EPYC).", "Our DFT code, r²SCAN+rVV10+SOC single point with band energies (15 atoms, 75 k-points, bands at 12 k-points): 40 s on 16 vCPUs (AMD EPYC).", "Together these used 7.3 vCPU-hours."]}}